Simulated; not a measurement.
{"film": "Mo", "face": "Mo(110)", "precursor": "MoF5", "co_reactants": ["N2H4"], "about": "A calculated cycle of thermal atomic layer deposition (ALD), in growth on one face of the film itself, so it says nothing of nucleation on another material. Its values are calculated, and use a measurement only where they say so. The precursor and the process may never have been tried, and volatility wasn't calculated. * marks an adsorbed species, (g) a gas and (s) a solid. Formulas show which atoms are joined, and no multiple bonds.", "caveat": "In rev-vdW-DF2's tests of this slab with Cl, CO and an adatom, a finer k-mesh than the energies' moved an energy of adsorption by up to 0.03 eV (1.5%), a wider cell (where the site was the same) by 0.02 eV (0.8%), and more held layers by 0.02 eV (0.9%), where the percentages are of those energies' mean size.", "series": ["Thermal ALD on Mo(110) with N2H4, in which the metal's precursor changes", "Thermal ALD on Mo(110) from MoF5, in which the co-reactant changes", "Thermal ALD from MoF5 and N2H4, in which the film or its face changes"], "conditions": "MoF5 at 10 Pa for 2 s, then N2H4 at 100 Pa for 10 s, each followed by 5 s in vacuum. Single MoF5 units are in equilibrium with larger molecules, which are taken to land as such units with no barrier.", "method": {"slab": "The slab was cut from the crystal at rev-vdW-DF2's lattice (a = 3.149 Å), and is 6.7 Å thick, with its lowest 50% of atoms held.", "dft": "Plane-wave PAW DFT in our DFT code. Each adsorbed fragment and each step was calculated alone on a slab about 11 to 14 Å wide. Learned potentials proposed poses and paths, and rev-vdW-DF2 gave the structures and the adsorbates' harmonic vibrations. r²SCAN+rVV10, optB88-vdW and RPBE are single points on those. optB88-vdW is close kin to rev-vdW-DF2, so their agreement shows little. RPBE has no dispersion, and can leave a molecule unbound on those structures, which acts as a false barrier to its landing, so its kinetics means little for bulky precursors.", "network": "The steps were listed by rule: the loss of each ligand, the scissions of small fragments, chosen transfers of H and of ligands, and the ways to volatile products. A step outside that list may be faster. A metal complex or silane that any of our cycles doses is taken only in the pose in which it lands, even where a step makes it on the face. Some have a form that is lower by 0.2 to about 2 eV, so such a step can be far too slow.", "rates": "Harmonic transition-state theory, on the adsorbates' own modes less a saddle's lowest, with those under 50 cm⁻¹ raised to that, and ideal gases with their full entropy. There's no tunnelling, and equivalent paths count once. Diffusion and a molecule's landing in its adsorbed state are assumed to have no barrier. An atom joins or leaves a solid, with no barrier, as a bare adatom. On a flat face a lone one usually lies well above the solid, so the last ligand may leave more easily at a real step or island. A metal atom can also do so with one of the face's O, as at a kink, and in a further run with one halogen. Either can give etching, which may or may not be real. Where DFT's layers of a compound film's own elements, or of Al or Zn, gather into islands, atoms also pass straight between those and the solids, which can speed etching as well as growth, though a step's values are a lone adatom's. Other atoms first have to leave theirs.", "simulation": "Our own mean-field rate equations, with 15 sites a nm² and nothing fitted to measurements, ran from the clean face for up to 100 cycles. Residues can go on building up for thousands, so even a growth that isn't marked as still changing may later fall, or stop. By-products never return, one with a metal, Si or B but no C or H leaves no faster than its vapour pressure in that functional allows (where it isn't also a reactant, and the calculated solids and 100 Pa of O2 can make it up; RPBE's is often many powers of ten above the others', and can give false etching), and the face keeps its structure. In a cycle, residues stay on top and block the face, and a solid that their chemical potentials favour is only noted. The precursor was also run by itself, on the steps that all its cycles on this face share, and once more with its metal's carbides, nitrides, oxides and phosphides free to grow and one atomic layer of the film within reach. Any carbon of its own can also become graphite, with no barrier, in a third such run, and in no other. In those three its own O, and its N except on a nitride, are crowded as its other fragments are. No other solid has a surface of its own, so the model can miss the growth of an oxide that ends a real window. The cycles ended sooner only where they repeated exactly, or were very slow to integrate. Any others are marked as still changing if their deposit varied by over 5% plus 0.005 atoms a nm² in the last 30, unless they swing. A swing's mean can depend on the time steps. Bare foreign adatoms that are under 1e-20 a site name no solid, unless the face also holds islands of them, or bare carbon chains.", "crowding": "A fragment's binding weakens as in DFT's layers of it, or of one with the same two or more atoms other than H, and steeply beyond the densest, which a small cell can make too sharp for a large ligand. Any other, and NH3, is raised by the layer's spreading pressure times its van der Waals footprint, and if it's volatile by at most its binding. Any attraction in DFT's layers is left out, unless single atoms gather into islands. A gas with a calculated vapour pressure counts as volatile above 1e-4 Pa, a sharp switch that can itself start or stop the growth. Only this cycle's own layers lend their curves, so another cycle on this face may crowd the same fragment differently. A molecule that may lie on top of the layer takes almost no room, so one that evaporates slowly can pile up past a layer. A metal complex's saddle is raised as its reactants are, and any other by the mean of its two sides. There are no hydrogen bonds between unlike species, so NH3 and H2O are hindered too much. In 5678 of our rev-vdW-DF2 calculations of a fragment or a saddle in a layer of another, made after this rule was chosen, the mean rise was 0.52 eV, and 0.80 eV by this rule, whose mean error was 0.50 eV (77% of the rises' mean size). 40% of those layers were of O, CO, Cl or F, and 75% on pure metals. A full layer can jam, since a step's products need their whole size in it, which can give a false lack of growth. Growth can be very sensitive to those sizes: making one residue 7% smaller cut one cycle's a hundredfold, and giving fragments that differ only in H their own sizes, in place of one, moved some onsets by over 200 K, in several functionals alike. The model also assumes that H crowds only H, that bare metal atoms crowd only each other, that a co-reactant's own O, N, halogen, Si, B, Al or Zn species crowd only each other (but for O beside a halide or oxide precursor), and that all the rest crowd each other. In DFT's layers those groups do crowd each other. The assumption stands in for a real layer's defects and for reactions on top of it, so the groups' amounts can add up to more than a real face holds. One further run has a single group."}, "checks_against_measurements": ["This model missed our pass mark against published processes (70% of each outcome right, and temperatures within 50 K, better than guessing their median and 75% in order). So did an earlier version, whose cases guided its changes. It ran at its own doses, on flat faces, and is fitted to no case, but wasn't built blind to any. Growth counted, self-limited or not, at any temperature that the paper tried, unless one foreign solid stayed favoured. The figures are rev-vdW-DF2's. Its new cases are too few for a pass. Of 6 processes that grew the metal, it grew it in 3, but all of those are just old cases with one more dose. In 6 that grew an oxide or a nitride, it grew no metal, but nothing else either. For 7 precursors, its temperatures of decomposition were a mean 219 K from the published ones (42% of the absolute temperature; +162 K with its sign), or 120 K (23%; +40 K) if their carbon can become graphite, against 85 K for guessing their median. Many of the published ones are only upper bounds, and one is disputed. On the old cases, which are no test of the changes, it grew the metal in 19 of the 24 that did (RPBE in 4, and rev-vdW-DF2 in 2 if every adsorbate crowds every other), and wrongly in 3 of the 11 that didn't. It was off by 78 K (16%; +58 K) in 18 lowest reported temperatures of growth, against 47 K for guessing, and by 267 K (50%; +255 K) in 8 of decomposition, or 126 K (24%; +37 K) with graphite, against 86 K. Temperatures outside 50 to 650 °C count as those ends, and without graphite 9 of the 15 precursors didn't decompose below 650 °C. Most of the processes that grew the metal burn the ligands of Ru, Rh or Ir, and none confirms the model's growth from a chloride, or of a silicide or an aluminide.", "Against the tabulated enthalpies of 26 whole reactions of 12 precursors (halides, carbonyls and RuO₄), for each molecule of precursor, the mean absolute error was 1.57 eV (47% of the mean size) in rev-vdW-DF2, 1.59 (47%) in r²SCAN+rVV10, 1.94 (57%) in optB88-vdW and 1.76 (52%) in RPBE. Every one was too far uphill in every method, so the methods' spread doesn't show this error. VASP repeated three of them in all but RPBE, and was a further 0.05 to 0.36 eV uphill (2% to 13% of the error). In rev-vdW-DF2, 93 differences between them of over 0.3 eV (5.1 on average) were 15% off, and 95% had the right sign. So rev-vdW-DF2 missed our pass mark (0.5 eV and 15%). For 3 that burn two precursors' ligands, the mean absolute error was 5.53 eV (8.9% of the mean size) in rev-vdW-DF2, 4.46 (7.1%) in r²SCAN+rVV10, 5.67 (9.1%) in optB88-vdW and 4.88 (7.8%) in RPBE. So rev-vdW-DF2 missed our pass mark (the same).", "Against 15 barriers of small molecules on Ru, Rh, Ir and NiAl, derived from measurements (three are those of functionals that match molecular beams, one of them RPBE), the mean absolute error was 0.41 eV (46% of the mean size) in rev-vdW-DF2, 0.50 (55%) in r²SCAN+rVV10, 0.35 (39%) in optB88-vdW and 0.16 (18%) in RPBE. On average rev-vdW-DF2 put the 7 from the gas 0.56 eV (77%) too low, the 5 splittings on the surface 0.29 eV (31%) too low and the 3 recombinations 0.28 eV (22%) too high. In rev-vdW-DF2, 29 differences between them of over 0.2 eV (0.87 on average) were 58% off, and 86% had the right sign. So rev-vdW-DF2 missed our pass mark (0.2 eV and 25%, with differences under 50% off and 85% right in sign). RPBE met it. Trends between faces are barely tested. No measured case had a halogen, a precursor or a large ligand, or was on Mo or a silicide.", "Against 9 binding energies of H, O and small molecules on Ru, Rh and Ir, derived from measurements, the mean absolute error was 0.33 eV (29% of the mean size) in rev-vdW-DF2, 0.49 (43%) in r²SCAN+rVV10, 0.33 (29%) in optB88-vdW and 0.29 (25%) in RPBE. In rev-vdW-DF2, all of them were too strong. RPBE's error is mostly that of NH₃ and two alkanes, which it binds too weakly or not at all. In rev-vdW-DF2, 7 differences between them of over 0.2 eV (0.61 on average) were 25% off, and 100% had the right sign. So rev-vdW-DF2 missed our pass mark (0.2 eV and 25%, with differences under 50% off and 85% right in sign). Trends between faces are barely tested. No measured case had a halogen, a precursor or a large ligand, or was on Mo or a compound."], "this_network": {"fragments": 22, "steps": {"with a saddle": 30, "dropped, since a fragment of theirs falls apart by itself": 2}, "layers": 6}, "how_steps_are_given": "Each functional's list is the reaction energy and the barrier (electronic, in eV), and log10 of the rate constant per second at 200, 300 and 400 °C. All are for the bare face, and count from reactants that lie apart, so crowding changes them. A rate is the constant times each reactant's coverage, and a landing's is for one site at its dose's pressure. The bonds and the prefactor are rev-vdW-DF2's, and the prefactor goes with the electronic barrier at 300 °C. The lists of fastest steps rank only scissions, chosen transfers and desorption, and not additions or most other reverse steps, which may be faster.", "cycle": {"simulation": "rev-vdW-DF2's at 450 °C", "outcome": "self-limited growth, with solid Mo2N favoured", "its last cycle's balance for each Mo atom, to two figures, without traces but with side reactions, which an endless supply of gas can make huge": "11 MoF5(g) + 47 N2H4(g) → Mo(s) + 4.5 MoF6(g) + 5.2 MoF4(g) + 92 H2(g) + 47 N2(g) + 5.6 HF(g)", "doubt": "For its gases to leave at 450 °C, the model's crowding has to weaken their binding: MoF4's by at least 1.4 eV. On a real face they may stay, or react in another way.", "route": "One closed route along that cycle's net flows, for one unit of Mo. Others run beside it, so its net reaction needn't be the balance.", "net": {"reaction": "MoF5(g) + 5/4 N2H4(g) → Mo(s) + 5/4 N2(g) + 5 HF(g)", "electronic energy, and free energy at 200, 300 and 400 °C with each gas at 1 bar, in eV": {"rev-vdW-DF2": [0.36, -2.36, -2.87, -3.38], "r²SCAN+rVV10": [0.78, -1.94, -2.45, -2.96], "optB88-vdW": [0.61, -2.11, -2.62, -3.13], "RPBE": [0.17, -2.55, -3.06, -3.57]}, "agreement": "The functionals agree on the sign at 300 °C, where they differ by up to 0.61 eV, or 22% of its mean size.", "by_other_methods": {"about": "Enthalpy at 298 K, partly from measurement. The gases and the solid's free atoms are in each method, in Gaussians, with rev-vdW-DF2's vibrations. The atoms condense by their elements' measured enthalpies of sublimation (CRC Handbook, 2000), and a compound forms from its elements in rev-vdW-DF2. It has no spin–orbit coupling, whose lowering of a heavy atom would put deposition further downhill. No rate or simulation uses it. Against the tabulated enthalpies of 12 reductions of gaseous halides and oxides by H₂, the mean absolute error was 0.46 eV (20% of the mean size) in ωB97M-V, 0.55 (23%) in ωB97M(2) and 0.35 (15%) in CCSD(T). So ωB97M-V missed our pass mark (0.5 eV and 15%). On the 26 reactions by which the slabs' methods were checked, the mean absolute error was 0.72 eV (21% of the mean size) in ωB97M-V, 0.85 (25%) in ωB97M(2) and 0.32 (9.4%) in CCSD(T). On the 3 that burn ligands, the mean absolute error was 1.68 eV (2.7% of the mean size) in ωB97M-V, 1.68 (2.7%) in ωB97M(2) and 0.32 (2.1%) in CCSD(T) (on the 1 that gave a value). No scored case had Rh or Ir.", "enthalpy_at_25_°C_eV": {"CCSD(T)": -2.34, "ωB97M-V": -1.57, "ωB97M(2)": -1.61}}}, "doses": [{"dose": "MoF5", "sum": "MoF5(g) → Mo(s) + 5 F*", "steps": [{"step": "MoF5(g) → MoF5*", "rev-vdW-DF2": [-4.0, 0.0, 3.8, 3.7, 3.7], "r²SCAN+rVV10": [-4.52, 0.0, 3.6, 3.7, 3.7], "optB88-vdW": [-4.08, 0.0, 3.8, 3.7, 3.7], "RPBE": [-2.62, 0.0, 3.8, 3.7, 3.7]}, {"step": "MoF5* → MoF4* + F*, with no saddle by assumption", "note": "Many starts of MoF5* fell apart as they relaxed on the learned potential PET-MAD, so the simulation lets it split and rejoin with no saddle, beside any path that has one. DFT didn't test that.", "reaction_energy_eV": {"rev-vdW-DF2": -0.63, "r²SCAN+rVV10": -0.6, "optB88-vdW": -0.64, "RPBE": -0.44}}, {"step": "MoF4* → MoF3* + F*", "rev-vdW-DF2": [-0.1, 0.51, 7.5, 8.5, 9.1], "r²SCAN+rVV10": [-0.07, 0.53, 7.3, 8.3, 9.0], "optB88-vdW": [-0.1, 0.49, 7.7, 8.6, 9.3], "RPBE": [-0.23, 0.56, 7.0, 8.0, 8.7], "bonds_at_the_saddle": "Mo–F 2.97 Å", "log10_prefactor": 12.9}, {"step": "MoF3* → MoF2* + F*", "rev-vdW-DF2": [-0.44, 0.35, 9.0, 9.7, 10.1], "r²SCAN+rVV10": [-0.51, 0.34, 9.2, 9.8, 10.2], "optB88-vdW": [-0.47, 0.33, 9.2, 9.8, 10.3], "RPBE": [-0.25, 0.53, 7.1, 8.1, 8.8], "bonds_at_the_saddle": "Mo–F 2.26 Å", "log10_prefactor": 12.8}, {"step": "MoF2* → MoF* + F*", "rev-vdW-DF2": [0.3, 0.93, 4.0, 5.7, 6.9], "r²SCAN+rVV10": [0.25, 0.94, 3.9, 5.6, 6.8], "optB88-vdW": [0.3, 0.93, 4.0, 5.7, 7.0], "RPBE": [0.15, 0.79, 5.5, 6.9, 8.0], "bonds_at_the_saddle": "Mo–F 2.29 Å", "log10_prefactor": 13.9}, {"step": "MoF* → Mo* + F*", "rev-vdW-DF2": [0.16, 0.58, 6.5, 7.6, 8.3], "r²SCAN+rVV10": [0.12, 0.62, 6.1, 7.2, 8.0], "optB88-vdW": [0.13, 0.55, 6.8, 7.8, 8.5], "RPBE": [0.41, 0.72, 5.0, 6.3, 7.3], "bonds_at_the_saddle": "Mo–F 2.80 Å", "log10_prefactor": 12.7}, {"step": "Mo* → Mo(s)", "reaction_energy_eV": {"rev-vdW-DF2": -1.12, "r²SCAN+rVV10": -1.18, "optB88-vdW": -1.03, "RPBE": -0.99}}]}, {"dose": "N2H4", "sum": "5/4 N2H4(g) + 5 F* → 5/4 N2(g) + 5 HF(g)", "steps": [{"step": "N2H4(g) → N2H4*", "times": "5/4", "rev-vdW-DF2": [-1.73, 0.0, 5.2, 5.1, 5.1], "r²SCAN+rVV10": [-1.88, 0.0, 5.2, 5.1, 5.1], "optB88-vdW": [-1.71, 0.0, 5.2, 5.1, 5.1], "RPBE": [-0.91, 0.0, 5.2, 5.1, 5.1]}, {"step": "N2H4* → NH2NH* + H*", "times": "5/4", "rev-vdW-DF2": [-1.25, 0.58, 8.2, 9.0, 9.6], "r²SCAN+rVV10": [-1.34, 0.59, 8.1, 8.9, 9.5], "optB88-vdW": [-1.24, 0.63, 7.7, 8.6, 9.2], "RPBE": [-1.12, 0.69, 7.0, 8.0, 8.7], "bonds_at_the_saddle": "N–H 1.30 Å", "log10_prefactor": 14.1}, {"step": "NH2NH* → NHNH* + H*", "times": "5/4", "rev-vdW-DF2": [-0.79, 0.97, 5.1, 6.6, 7.6], "r²SCAN+rVV10": [-0.88, 1.0, 4.8, 6.3, 7.4], "optB88-vdW": [-0.76, 1.02, 4.6, 6.1, 7.3], "RPBE": [-0.65, 1.1, 3.8, 5.5, 6.7], "bonds_at_the_saddle": "N–H 1.45 Å", "log10_prefactor": 15.1}, {"step": "NHNH* → 2 NH*", "times": "5/4", "rev-vdW-DF2": [-2.44, 0.22, 11.5, 11.9, 12.1], "r²SCAN+rVV10": [-2.61, 0.25, 11.3, 11.7, 12.0], "optB88-vdW": [0.2, 11.8, 12.1, 12.3], "RPBE": [0.23, 11.4, 11.8, 12.1], "bonds_at_the_saddle": "N–N 1.80 Å", "log10_prefactor": 13.9}, {"step": "NH* → H* + N*", "times": "5/2", "rev-vdW-DF2": [-0.2, 1.16, 2.6, 4.5, 5.9], "r²SCAN+rVV10": [-0.25, 1.21, 2.1, 4.1, 5.5], "optB88-vdW": [-0.2, 1.22, 2.0, 4.0, 5.4], "RPBE": [-0.2, 1.19, 2.4, 4.3, 5.7], "bonds_at_the_saddle": "N–H 1.30 Å", "log10_prefactor": 14.8}, {"step": "F* + H* → HF*", "times": "5", "rev-vdW-DF2": [1.68, 1.78, -4.8, -1.6, 0.7], "r²SCAN+rVV10": [1.88, 1.99, -7.1, -3.4, -0.9], "optB88-vdW": [1.73, 1.84, -5.5, -2.2, 0.2], "RPBE": [1.46, 1.62, -3.2, -0.2, 1.9], "bonds_at_the_saddle": "F–H 1.16 Å", "log10_prefactor": 14.1}, {"step": "HF* → HF(g)", "times": "5", "rev-vdW-DF2": [0.32, 0.32, 10.9, 11.4, 11.7], "r²SCAN+rVV10": [0.41, 0.41, 9.9, 10.6, 11.0], "optB88-vdW": [0.32, 0.32, 10.8, 11.3, 11.6], "RPBE": [0.05, 0.05, 13.0, 13.1, 13.1], "log10_prefactor": 14.2}, {"step": "2 N* → N2*", "times": "5/4", "rev-vdW-DF2": [1.97, 2.59, -13.7, -8.9, -5.6], "r²SCAN+rVV10": [2.1, 2.78, -15.8, -10.7, -7.0], "optB88-vdW": [2.07, 2.63, -14.1, -9.3, -5.8], "RPBE": [2.01, 2.6, -13.8, -9.0, -5.6], "bonds_at_the_saddle": "N–N 1.82 Å", "log10_prefactor": 13.8}, {"step": "N2* → N2(g)", "times": "5/4", "rev-vdW-DF2": [1.61, 1.61, -0.6, 2.4, 4.4], "r²SCAN+rVV10": [1.8, 1.8, -2.6, 0.7, 3.0], "optB88-vdW": [1.5, 1.5, 0.6, 3.3, 5.2], "RPBE": [0.78, 0.78, 8.3, 9.7, 10.6], "log10_prefactor": 16.5}]}]}, "competing_reactions": {"fastest_steps_of_each_reactant_and_ligand": {"MoF5*": [{"step": "MoF5* → MoF4* + F*", "rev-vdW-DF2": [-0.63, 0.09, 11.3, 11.4, 11.6], "r²SCAN+rVV10": [-0.6, 0.08, 11.4, 11.6, 11.7], "optB88-vdW": [-0.64, 0.09, 11.3, 11.5, 11.6], "RPBE": [-0.44, 0.13, 10.9, 11.1, 11.3], "bonds_at_the_saddle": "Mo–F 2.15 Å", "log10_prefactor": 12.3}, {"step": "MoF5* → MoF5(g)", "rev-vdW-DF2": [4.0, 4.0, -23.3, -16.0, -11.0], "r²SCAN+rVV10": [4.52, 4.52, -28.8, -20.6, -14.8], "optB88-vdW": [4.08, 4.08, -24.1, -16.7, -11.6], "RPBE": [2.62, 2.62, -8.6, -3.9, -0.6], "log10_prefactor": 19.2}], "N2H4*": [{"step": "N2H4* → 2 NH2*", "rev-vdW-DF2": [-2.65, 0.28, 11.2, 11.6, 11.9], "r²SCAN+rVV10": [-2.78, 0.39, 10.0, 10.7, 11.1], "optB88-vdW": [-2.7, 0.24, 11.6, 12.0, 12.2], "RPBE": [-2.57, 0.27, 11.3, 11.7, 12.0], "bonds_at_the_saddle": "N–N 1.79 Å", "log10_prefactor": 14.1}, {"step": "N2H4* → NH2NH* + H*", "values": "as above"}, {"step": "N2H4* + F* → NH2NH* + HF*", "rev-vdW-DF2": [0.43, 0.77, 5.3, 6.5, 7.4], "r²SCAN+rVV10": [0.54, 0.85, 4.5, 5.8, 6.8], "optB88-vdW": [0.49, 0.81, 4.8, 6.1, 7.1], "RPBE": [0.34, 0.8, 5.0, 6.3, 7.2], "bonds_at_the_saddle": "N–H 1.47 Å, H–F 1.08 Å", "log10_prefactor": 13.3}, {"step": "N2H4* → N2H4(g)", "rev-vdW-DF2": [1.73, 1.73, -0.6, 2.5, 4.6], "r²SCAN+rVV10": [1.88, 1.88, -2.1, 1.2, 3.5], "optB88-vdW": [1.71, 1.71, -0.3, 2.6, 4.7], "RPBE": [0.91, 0.91, 8.2, 9.7, 10.7], "log10_prefactor": 17.7}]}, "the_precursor_alone": {"about": "One dose and purge of the precursor on the clean face at 400 °C, in rev-vdW-DF2's simulation.", "gases_given_off_less_taken_up_per_nm2": {"MoF5(g)": -5.7, "MoF4(g)": 1.6, "MoF6(g)": 1.3}, "left_on_each_nm2": {"F*": 14}, "doubt": "For its gases to leave at 400 °C, the model's crowding has to weaken their binding: MoF4's by at least 1.6 eV. On a real face they may stay, or react in another way.", "one_of_its_routes": "MoF5(g) → 1/2 MoF6(g) + 1/2 MoF4(g)", "steps": [{"step": "MoF5(g) → MoF5*", "values": "as above"}, {"step": "MoF5* → MoF4* + F*, with no saddle by assumption", "times": "1/2", "values": "as above"}, {"step": "MoF5* + F* → MoF6*", "times": "1/2", "rev-vdW-DF2": [1.88, -13.0, -8.2, -4.9], "r²SCAN+rVV10": [1.93, -12.4, -7.8, -4.5], "optB88-vdW": [1.82, -11.8, -7.3, -4.1], "RPBE": [1.62, 1.92, -6.4, -2.8, -0.3], "bonds_at_the_saddle": "Mo–F 3.35 Å", "log10_prefactor": 14.0}, {"step": "MoF6* → MoF6(g)", "times": "1/2", "rev-vdW-DF2": [2.59, 2.59, -11.7, -7.1, -3.8], "r²SCAN+rVV10": [3.37, 3.37, -20.0, -13.9, -9.7], "optB88-vdW": [2.81, 2.81, -14.0, -8.9, -5.4], "RPBE": [1.46, 1.46, 0.3, 2.9, 4.6], "log10_prefactor": 15.7}, {"step": "MoF4* → MoF4(g)", "times": "1/2", "rev-vdW-DF2": [4.34, 4.34, -26.1, -18.2, -12.7], "r²SCAN+rVV10": [4.5, 4.5, -27.8, -19.6, -13.9], "optB88-vdW": [4.35, 4.35, -26.2, -18.3, -12.8], "RPBE": [2.77, 2.77, -9.4, -4.5, -1.0], "log10_prefactor": 19.9}]}, "by_thermodynamics": {"about": "Each reactant's most favourable overall reaction by itself or with the film, whatever its rate, among the calculated solids and this network's gases, by rev-vdW-DF2's free energy at 300 °C.", "MoF5": {"reaction": "MoF5(g) → 1/6 Mo(s) + 5/6 MoF6(g)", "electronic energy, and free energy at 200, 300 and 400 °C with each gas at 1 bar, in eV": {"rev-vdW-DF2": [-0.58, -0.21, -0.13, -0.06], "r²SCAN+rVV10": [-0.43, -0.06, 0.01, 0.08], "optB88-vdW": [-0.53, -0.16, -0.09, -0.02], "RPBE": [-0.28, 0.09, 0.17, 0.24]}, "agreement": "The functionals disagree on the sign at 300 °C, where they differ by up to 0.30 eV."}, "N2H4": {"reaction": "4 Mo(s) + N2H4(g) → 2 Mo2N(s) + 2 H2(g)", "electronic energy, and free energy at 200, 300 and 400 °C with each gas at 1 bar, in eV": {"rev-vdW-DF2": [-2.49, -3.43, -3.52, -3.62], "r²SCAN+rVV10": [-2.29, -3.23, -3.32, -3.42], "optB88-vdW": [-2.59, -3.53, -3.63, -3.73], "RPBE": [-1.28, -2.22, -2.32]}}}, "decomposition_in_the_gas": {"method": "Single points in Gaussian bases in our DFT code, on PBE0-D3(BJ) structures, for the single steps that a search with the learned potential OrbMol-v2 found likeliest. Saddles have transition-state theory's rates, and bonds that break without one a ceiling, from rejoining at every collision. The rates are for 10 Pa of the vapour in 100 Pa of N2, and are forward ones alone, so less is lost where the products rejoin. Surfaces, chains and routes of several steps aren't counted, and can be far faster. Against 5 measured rates of silanes' and aluminium alkyls' eliminations at high pressure, the rates were off by a mean factor of 18.1 in ωB97M-V, 19.8 in PBE0-D3(BJ) and 86.0 in r²SCAN-D4. As free-energy barriers, in ωB97M-V, 8 differences between them of over 0.2 eV (0.68 on average) were 29% off, and 100% had the right sign. So ωB97M-V missed our pass mark (tenfold, with differences under 50% off and 85% right in sign). No transition metal's rate was checked, nor the slowing at low pressure. These rates aren't in the simulation.", "MoF5": {"fastest_at_400_°C": "MoF5 → MoF4 + F", "log10 of a ceiling on the calculated channels' forward rate per second at 200, 300 and 400 °C": {"ωB97M-V": [-25.5, -18.1, -12.9], "PBE0-D3(BJ)": [-25.1, -17.8, -12.7], "r²SCAN-D4": [-29.7, -21.5, -15.8], "ωB97M(2)": [-26.7, -18.9, -13.6], "CCSD(T)": [-25.3, -17.9, -12.8]}, "notes_on_the_results": {"doubts": ["The splitting of Mo2F10 or Mo3F15 isn't counted as decomposition. In ωB97M-V, 0.483% of the formula units in 10 Pa are single MoF5 at 100 °C, and 100% at 400 °C. The total lacks their reactions with each other, and the oligomers' own channels."]}}, "N2H4": {"fastest_at_400_°C": "N2H4 → 2 NH2", "doubts": ["The total lacks N2H4 → NHNH + H2, which has no rate but may be faster."], "log10 of a ceiling on the calculated channels' forward rate per second at 200, 300 and 400 °C": {"ωB97M-V": [-16.7, -11.6, -8.0], "PBE0-D3(BJ)": [-16.1, -11.1, -7.6], "r²SCAN-D4": [-13.5, -9.0, -5.9], "ωB97M(2)": [-16.8, -11.7, -8.1], "CCSD(T)": [-15.6, -10.7, -7.3]}}}}, "simulated_growth": {"about": "Simulated every 25 °C. Growth is the metal's atoms a nm² in the last cycle, and counts from 0.15. It's unlimited, as in chemical vapour deposition, if it's over 30 or if a dose of the precursor by itself still deposits over a quarter as much after 200 to 1,900 s of it, on the shared steps, which lack any traps or routes that this cycle's add. That deposit may then still be changing, by tenfold or more. What one reactant deposits otherwise is named at about that share, and etching is a net loss of the metal. Such rates assume an endless supply of gas. Self-limited growth needn't be saturated, since the cycle may clear the residues that stop a reactant by itself. A window is where growth is self-limited, the metal's share of the deposit is within 9 at.% of the film's, the precursor doesn't go on depositing with its residues, and no foreign solid is named. One is named only if it's favoured at the end of every dose (in unlimited growth, of the precursor's), among the elements and the incomplete set of compounds, nearly all binary, that were calculated. The face also has to hold over one atom a nm² of each of its foreign elements, even if only in whole ligands, so a solid may be favoured within a window too. Of several, the one that gains most for each of its atoms is named, though another may be more stable. All four functionals put every checked deposition from a halide, a carbonyl or RuO4 too far uphill, by about half of its enthalpy's mean size, so a lack of growth, or etching, may be false even where they agree.", "doubt": "MoF4 leaves as fast as its vapour pressure in the model allows at 100 °C in rev-vdW-DF2; 175 to 225 °C in r²SCAN+rVV10; 150 to 175 °C in optB88-vdW. That rate is an upper bound, and the pressure can be several powers of ten off, so any etching, onset or end of growth there is unsure. Growth counts as self-limited at 525 to 650 °C in r²SCAN+rVV10; 475 to 650 °C in optB88-vdW, though it's unlimited at a lower temperature. Only thresholds tell the two apart, so it may still rise in step with the dose. Up to 400 °C the film is etched as MoF4 in only some functionals (325 to 400 °C in RPBE), so that may be their error. Near or below the simulated amounts of NH* and N*, DFT's layers rebuild the face or react, so their saturation is unsure, and a real face may go on reacting.", "rev-vdW-DF2": {"outcomes": {"50 to 425 °C": "no growth of Mo, with solid MoN favoured", "450 °C": "self-limited growth, with solid Mo2N favoured", "475 to 650 °C": "self-limited growth"}, "°C": [100, 150, 200, 250, 300, 350, 400], "Mo in a cycle": [0, 0, 0, 0, 0, 0, 0.0051], "Mo from the precursor alone": [0, 0, 0, 0, 0, 0, 0], "at_400_°C_where_the_cycles_give_no_growth": {"left_on_each_nm2": {"F*": 14, "N*": 9.2}, "most_limiting_step": "F* + H* → HF*, in the dose and purge of N2H4. Its barrier on the bare face is 1.78 eV. Made ten times faster both ways, it raises the growth a few cycles later from 0.0051 to 0.27, the most of 23 tried that pile up no residue. Over the last 20 of 200 more cycles the mean growth is 0.27 with that haste, and 0.0051 without."}}, "r²SCAN+rVV10": {"outcomes": {"50 to 150 °C": "no growth of Mo, with solid MoN favoured", "175 to 225 °C": "unlimited growth, with solid MoN favoured", "250 to 475 °C": "no growth of Mo, with solid MoN favoured", "500 °C": "no growth of Mo", "525 to 650 °C": "self-limited growth"}, "°C": [100, 150, 200, 250, 300, 350, 400], "Mo in a cycle": [0, 0.098, 0.7, 0, 0, 0, 0], "Mo from the precursor alone": [0.011, 0.073, 0.73, 0, 0, 0, 0], "at_150_°C_where_the_cycles_give_no_growth": {"left_on_each_nm2": {"N*": 14, "F*": 9.7, "H*": 7.7, "MoF5*": 1.2}, "most_limiting_step": "MoF5* + F* → MoF6*, in the dose and purge of MoF5. Made ten times faster both ways, it raises the growth a few cycles later from 0.098 to 0.62, the most of 6 tried that pile up no residue. Over the last 20 of 200 more cycles the mean growth is 0.62 with that haste, and 0.098 without."}}, "optB88-vdW": {"outcomes": {"50 to 125 °C": "no growth of Mo, with solid MoN favoured", "150 °C": "unlimited growth, with solid MoN favoured", "175 to 400 °C": "no growth of Mo, with solid MoN favoured", "425 to 450 °C": "no growth of Mo, with solid Mo2N favoured", "475 to 650 °C": "self-limited growth"}, "°C": [100, 150, 200, 250, 300, 350, 400], "Mo in a cycle": [0.011, 0.27, 0, 0, 0, 0, 0], "Mo from the precursor alone": [0.021, 0.23, 0, 0, 0, 0, 0], "at_125_°C_where_the_cycles_give_no_growth": {"left_on_each_nm2": {"N*": 14, "F*": 8.7, "MoF4*": 0.79, "MoF5*": 0.59}, "most_limiting_step": "MoF5* + F* → MoF6*, in the dose and purge of MoF5. Made ten times faster both ways, it raises the growth a few cycles later from 0.091 to 0.49, the most of 5 tried that pile up no residue. Over the last 20 of 200 more cycles the mean growth is 0.49 with that haste, and 0.091 without."}}, "RPBE": {"outcomes": {"50 °C": "no growth of Mo, with solid Mo2N favoured", "75 to 175 °C": "no growth of Mo, with solid MoN favoured", "200 to 275 °C": "no growth of Mo, with solid Mo2N favoured", "300 °C": "no growth of Mo", "325 to 650 °C": "etching"}, "°C": [100, 150, 200, 250, 300, 350, 400], "Mo in a cycle": [0, 0, 0, 0, 0, -0.61, -0.49], "Mo from the precursor alone": [0, 0, 0, 0, 0, 0, -0.5], "still_changing_in_the_last_cycle": "550 °C", "at_300_°C_where_the_cycles_give_no_growth": {"left_on_each_nm2": {"F*": 14, "N*": 8.1}}}, "rev-vdW-DF2, if every adsorbate crowds every other": {"50 °C": "no growth of Mo", "75 °C": "no growth of Mo, with solid Mo2N favoured", "100 to 150 °C": "no growth of Mo, with solid MoN favoured", "175 to 250 °C": "no growth of Mo", "275 to 325 °C": "no growth of Mo, with solid MoN favoured", "350 to 525 °C": "no growth of Mo", "550 °C": "self-limited growth", "575 to 600 °C": "no growth of Mo", "625 to 650 °C": "etching"}, "rev-vdW-DF2, if a metal atom can join or leave the film with one halogen, as at a kink": {"50 to 425 °C": "no growth of Mo, with solid MoN favoured", "450 °C": "self-limited growth, with solid Mo2N favoured", "475 to 650 °C": "self-limited growth"}}, "one_simulated_cycle": {"about": "Cycle 13 of rev-vdW-DF2's simulation at 450 °C, on each nm². Only the largest amounts are given.", "doses": [{"dose": "MoF5", "gases_given_off_less_taken_up": {"MoF5(g)": -3.3, "MoF4(g)": 1.6, "MoF6(g)": 1.4, "N2(g)": 0.039}, "left_after_its_purge": {"F*": 14, "N*": 7.9}}, {"dose": "N2H4", "gases_given_off_less_taken_up": {"H2(g)": 28, "N2H4(g)": -14, "N2(g)": 14, "HF(g)": 1.7}, "left_after_its_purge": {"F*": 13, "N*": 8.0}}]}, "simulated_window_up_to_400_°C": {"rev-vdW-DF2": "none", "r²SCAN+rVV10": "none", "optB88-vdW": "none", "RPBE": "none", "agreement": "No functional has one.", "rev-vdW-DF2, if every adsorbate crowds every other": "none", "rev-vdW-DF2, if a metal atom can join or leave the film with one halogen, as at a kink": "none"}}